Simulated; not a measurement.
{"formula": "BiMnIrO6", "space_group": "P4_2nm", "property": "Bader charges", "method": {"name": "r²SCAN+U (U = 1.7 eV on Mn), with Bader's analysis of the density", "program": "our DFT code", "known_error": "In our tests on over 100 crystals, our DFT code's and VASP's mean charges of an element differed by 0.01 e in the median, and by about 0.3 e at most, in perchlorates, where our DFT code's match a calculation with all the electrons."}, "notes": ["A Bader charge is not an oxidation state: in a salt it's usually smaller, and in an alloy it also counts how the atoms share the space.", "Our own script averages the atoms' charges, and gives any maximum of the density on a bond between two like atoms of a non-metal or metalloid to those atoms.", "Electrons between the atoms, as in an electride, count as an atom's unless the density has a maximum there.", "The values leave out spin–orbit coupling.", "The remaining notes are on the crystal's structure and ground state.", "The magnetic orders were compared without spin–orbit coupling, which is strong on Ir, and can change which is lowest.", "r²SCAN+U can choose the wrong magnetic order, or give one to a crystal that really has none."], "caution": "The crystal's structure or ground state is in some doubt; see the notes after the results.", "values": {"mean_charges_e": {"Bi": 2.43, "Mn": 1.83, "Ir": 2.03, "O": -1.05}, "mean_basin_volumes_Å3": {"Bi": 13.8, "Mn": 8.3, "Ir": 11.7, "O": 12.1}}, "structure": {"cell": {"a": 4.683, "c": 9.727}, "sites": [["Bi", "2a", 0, 0, 0], ["Mn", "2a", 0, 0, 0.3312], ["Ir", "2a", 0, 0, 0.6689], ["O", "4c", 0.1789, 0.1789, 0.5032], ["O", "4c", 0.1971, 0.1971, 0.822], ["O", "4c", 0.2092, 0.2092, 0.1742]], "relaxed_in": "r²SCAN+U (U = 1.7 eV on Mn)", "starting_structure": "a calculated one from the Alexandria database"}, "ground_state": {"method": "r²SCAN+U", "program": "our DFT code", "energy_above_hull_meV_per_atom": 97, "magnetic_order": "antiferromagnetic", "kind_of_order_is_decided_in_this_method": false}, "notes_on_the_results": {"notes": ["The remaining notes are on the crystal's structure and ground state.", "The magnetic order is undecided, since the lowest states are too close to rank with confidence.", "The crystal comes out as a metal with its U, which suits insulators: a U favours moments, and an order of charges or orbitals that would open a gap can be missed."]}, "run_times": {"this_property": ["Our DFT code, r²SCAN+U single point with Bader charges (36 atoms, 243 k-points, spin-polarised): 81 s on 16 vCPUs (AMD EPYC)."]}}